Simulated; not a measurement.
{"formula": "CsFe(SeO4)2", "space_group": "P-3m1", "property": "lattice thermal conductivity", "of": {"temperature_K": 300}, "method": {"name": "harmonic phonons by finite displacements in r²SCAN+U", "program": "Our DFT code for the forces and phonopy 4.13 for the interpolation, with our own scripts for the force constants and sums", "known_error": "In our tests of r²SCAN, 11 of 136 crystals with a measured structure had an imaginary mode, and in 7 crystals whose lowest mode was at 20i to 73i cm⁻¹, VASP's lay within 9 cm⁻¹ of it."}, "notes": ["Its magnetic state has less symmetry than its space group, as has any distortion that comes with it, which can split modes, and where it makes two kinds of one named point, the softer is listed.", "The remaining notes are on the crystal's structure and ground state.", "In our tests on oxides, the gap in r²SCAN with a U missed measured ones by 0.5 eV on average, and was about as often too wide as too narrow.", "r²SCAN+U can choose the wrong magnetic order, or give one to a crystal that really has none."], "caution": "Some of these results are doubtful; see the notes after them.", "structure": {"cell": {"a": 5.412, "c": 8.556}, "sites": [["Cs", "1a", 0, 0, 0], ["Fe", "1b", 0, 0, 0.5], ["Se", "2d", "1/3", "2/3", 0.295], ["O", "2d", "1/3", "2/3", 0.1063], ["O", "6i", 0.1672, 0.8328, 0.3569]], "relaxed_in": "r²SCAN+U (U = 2.5 eV on Fe)", "starting_structure": "a calculated one from the Materials Cloud three-dimensional crystals database, as copied in the data set Massive Atomic Diversity"}, "values": {"conductivity_W_per_m_K": null}, "ground_state": {"method": "r²SCAN+U", "program": "our DFT code", "energy_above_hull_meV_per_atom": 46, "magnetic_order": "antiferromagnetic"}, "notes_on_the_results": {"notes": ["No conductivity was calculated, since the Boltzmann equation needs every phonon to be real.", "There are imaginary modes at 6 of the 6 wavevectors that were calculated. The lowest calculated mode is 128i cm⁻¹ at A. It has 100% of its kinetic energy on O, and moves the atoms mostly perpendicular to c. O moves furthest. So the crystal would distort at 0 K, unless zero-point motion prevents it. Heat can make such a structure stable, which harmonic phonons can't show.", "The remaining notes are on the crystal's structure and ground state.", "The crystal lies 46 meV per atom above another structure of this formula, one from Alexandria in space group R-3.", "A non-collinear magnetic order, of which none was calculated, is likely to be lower."]}, "run_times": {"this_property": ["Our DFT code, r²SCAN+U single point, 101 runs (spin-polarised): from 12 s (24 atoms, 64 k-points) to 52 s (48 atoms, 32 k-points) on 16 vCPUs, summing to 61 min.", "Our DFT code, PBEsol+U single point (24 atoms, 24 k-points, spin-polarised): 15 s on 4 vCPUs (AMD EPYC).", "Our DFT code, PBEsol+U single point (24 atoms, 90 k-points, spin-polarised): 12 s on 16 vCPUs (AMD EPYC).", "Our DFT code, PBEsol+U relaxation (24 atoms, 24 k-points, spin-polarised, 6 steps): 19 s on 16 vCPUs (AMD EPYC).", "Our DFT code, PBEsol+U single point with band energies, 2 runs (24 atoms, 90 k-points, spin-polarised): 8 s (bands at 13 k-points) and 26 s (bands at 47 k-points) on 16 vCPUs (AMD EPYC).", "Our DFT code, PBEsol+U DFPT permittivity and Born charges with their ground state (24 atoms, 48 k-points, further k-points of its own for the field's response, spin-polarised): 67 s on 16 vCPUs (AMD EPYC).", "phonopy, phonon spectrum and thermal properties from given force constants (12 atoms): 7 s on 4 vCPUs (Intel Xeon).", "phonopy, phonon density of states from given force constants (12 atoms): 4 s on 4 vCPUs (Intel Xeon).", "Together these used 17 vCPU-hours."]}}